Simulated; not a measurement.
{"series": "added N, on bare Ag(100)", "what_changes": "the coverage", "about": "These values are gathered from the members' own records, and the series may have further members that aren't given here. A pair of members is compared in the methods that have both. The methods disagree on it if two put it in opposite orders, each by more than any stated margin, and it's otherwise too close to tell if one is within that margin. Signs are counted likewise. A percentage is null where the mean size is within the margin. Agreement between methods doesn't show that they're right.", "quantities": [{"quantity": "the mean energy of 1/2 N₂(g) → N(surface), in eV", "methods_and_checks": ["r²SCAN+rVV10, on the lowest structures that a search on learned potentials and DFT's relaxations found. A mean or a change counts from the starting surface. RPBE and rev-vdW-DF2 are single points on the r²SCAN+rVV10 structures and lattice, and of those only rev-vdW-DF2 has dispersion. The cell keeps the untreated lattice, so a modified layer can be strained. Energies have no zero-point, thermal or spin–orbit terms, and none is a barrier. Against measurements, r²SCAN+rVV10 overbound atoms on metals by a mean 12% of their bonds (28% for halogens), where RPBE erred by 5%, and its shifts of levels were off by 38%. Both missed our marks."], "members": [{"member": "0.8 per nm², or 1/16 for each (1×1) cell of the unreconstructed face", "note": "The added atoms lie on the surface, and break none of its back bonds.", "r²SCAN+rVV10": 2.26, "RPBE": 2.88, "rev-vdW-DF2": 2.36}, {"member": "3.0 per nm², or 1/4 for each (1×1) cell of the unreconstructed face", "note": "The added atoms lie on the surface, and break none of its back bonds.", "r²SCAN+rVV10": 1.99, "RPBE": 2.57, "rev-vdW-DF2": 2.09}, {"member": "6.0 per nm², or 1/2 for each (1×1) cell of the unreconstructed face", "note": "The added atoms lie on the surface, and break none of its back bonds.", "r²SCAN+rVV10": 1.83, "RPBE": 2.48, "rev-vdW-DF2": 1.95}, {"member": "9.0 per nm², or 3/4 for each (1×1) cell of the unreconstructed face", "note": "Back bonds broken in the cell: 0. Added atoms that lie beneath a neighbour: 4. Its own record lists a doubt.", "r²SCAN+rVV10": 2.13, "RPBE": 2.75, "rev-vdW-DF2": 2.23}, {"member": "12.0 per nm², or 1 for each (1×1) cell of the unreconstructed face", "note": "Back bonds broken in the cell: 6. Added atoms that lie beneath a neighbour: 8. Atoms other than H, N, O, S and halogens that lie over 1.2 Å from the starting places that they best match: 2 Ag (up to 1.2 Å). Its own record lists a doubt.", "r²SCAN+rVV10": 2.32, "RPBE": 2.89, "rev-vdW-DF2": 2.4}, {"member": "18.1 per nm², or 3/2 for each (1×1) cell of the unreconstructed face", "note": "Back bonds broken in the cell: 0. Added atoms that lie beneath a neighbour: 8. Its own record lists a doubt.", "r²SCAN+rVV10": 2.46, "RPBE": 3.07, "rev-vdW-DF2": 2.55}], "agreement": {"margin": 0.03, "all methods": {"on_each_member's_sign": {"agree": 6, "disagree": 0}, "on_each_pair's_order": {"agree": 14, "disagree": 0, "too_close_to_tell": 1}}, "RPBE against r²SCAN+rVV10": {"on_each_member's_sign": {"agree": 6, "disagree": 0}, "on_each_pair's_order": {"agree": 14, "disagree": 0, "too_close_to_tell": 1}, "mean_difference": 0.608, "mean_absolute_difference_as_percent_of_the_mean_size": 28.1, "mean_absolute_difference_in_changes_between_members_as_percent_of_their_mean_size": 12.4}, "rev-vdW-DF2 against r²SCAN+rVV10": {"on_each_member's_sign": {"agree": 6, "disagree": 0}, "on_each_pair's_order": {"agree": 15, "disagree": 0}, "mean_difference": 0.0983, "mean_absolute_difference_as_percent_of_the_mean_size": 4.5, "mean_absolute_difference_in_changes_between_members_as_percent_of_their_mean_size": 5.4}}}, {"quantity": "the change of the work function, in eV", "methods_and_checks": [{"for": ["0.8 per nm², or 1/16 for each (1×1) cell of the unreconstructed face", "3.0 per nm², or 1/4 for each (1×1) cell of the unreconstructed face", "6.0 per nm², or 1/2 for each (1×1) cell of the unreconstructed face"], "about": "r²SCAN+rVV10, on the lowest structures that a search on learned potentials and DFT's relaxations found. A mean or a change counts from the starting surface. RPBE and rev-vdW-DF2 are single points on the r²SCAN+rVV10 structures and lattice, and of those only rev-vdW-DF2 has dispersion. The cell keeps the untreated lattice, so a modified layer can be strained. Energies have no zero-point, thermal or spin–orbit terms, and none is a barrier. Against measurements, r²SCAN+rVV10 overbound atoms on metals by a mean 12% of their bonds (28% for halogens), where RPBE erred by 5%, and its shifts of levels were off by 38%. Both missed our marks."}, {"for": ["9.0 per nm², or 3/4 for each (1×1) cell of the unreconstructed face", "12.0 per nm², or 1 for each (1×1) cell of the unreconstructed face", "18.1 per nm², or 3/2 for each (1×1) cell of the unreconstructed face"], "about": "r²SCAN+rVV10, on the lowest structures that a search on learned potentials and DFT's relaxations found. A mean or a change counts from the starting surface. RPBE and rev-vdW-DF2 are single points on the r²SCAN+rVV10 structures and lattice, and of those only rev-vdW-DF2 has dispersion. The cell keeps the untreated lattice, so a modified layer can be strained. Energies have no zero-point, thermal or spin–orbit terms, and none is a barrier. Against measurements, r²SCAN+rVV10 overbound atoms on metals by a mean 12% of their bonds (28% for halogens), where RPBE erred by 5%, and its shifts of levels were off by 38%. Both missed our marks. A rebuilt layer's shift of levels depends on the structure that its search ended in, which all the methods share. In 76 such layers a second search moved it by a mean 22% (0.24 eV) in r²SCAN+rVV10, and by up to 2 eV, with a change of sign. It moved 78 plain overlayers' shifts by a mean 4%, and seven of those by 0.05 to 0.5 eV."}], "members": [{"member": "0.8 per nm², or 1/16 for each (1×1) cell of the unreconstructed face", "r²SCAN+rVV10": 0.14, "RPBE": 0.13, "rev-vdW-DF2": 0.13}, {"member": "3.0 per nm², or 1/4 for each (1×1) cell of the unreconstructed face", "r²SCAN+rVV10": 0.34, "RPBE": 0.31, "rev-vdW-DF2": 0.31}, {"member": "6.0 per nm², or 1/2 for each (1×1) cell of the unreconstructed face", "r²SCAN+rVV10": 0.43, "RPBE": 0.35, "rev-vdW-DF2": 0.35}, {"member": "9.0 per nm², or 3/4 for each (1×1) cell of the unreconstructed face", "note": "Its own record lists a doubt.", "r²SCAN+rVV10": 0.29, "RPBE": 0.23, "rev-vdW-DF2": 0.24}, {"member": "12.0 per nm², or 1 for each (1×1) cell of the unreconstructed face", "note": "Its own record lists a doubt.", "r²SCAN+rVV10": 0.05, "RPBE": 0.03, "rev-vdW-DF2": 0.05}, {"member": "18.1 per nm², or 3/2 for each (1×1) cell of the unreconstructed face", "note": "Its own record lists a doubt.", "r²SCAN+rVV10": 0.22, "RPBE": 0.17, "rev-vdW-DF2": 0.18}], "agreement": {"margin": 0.03, "all methods": {"on_each_member's_sign": {"agree": 5, "disagree": 0, "too_close_to_tell": 1}, "on_each_pair's_order": {"agree": 15, "disagree": 0}}, "RPBE against r²SCAN+rVV10": {"on_each_member's_sign": {"agree": 5, "disagree": 0, "too_close_to_tell": 1}, "on_each_pair's_order": {"agree": 15, "disagree": 0}, "mean_difference": -0.0417, "mean_absolute_difference_as_percent_of_the_mean_size": 17.0, "mean_absolute_difference_in_changes_between_members_as_percent_of_their_mean_size": 19.1}, "rev-vdW-DF2 against r²SCAN+rVV10": {"on_each_member's_sign": {"agree": 6, "disagree": 0}, "on_each_pair's_order": {"agree": 15, "disagree": 0}, "mean_difference": -0.035, "mean_absolute_difference_as_percent_of_the_mean_size": 14.3, "mean_absolute_difference_in_changes_between_members_as_percent_of_their_mean_size": 20.6}}}, {"quantity": "the energy to take off Ag(g), in eV", "methods_and_checks": ["r²SCAN+rVV10. Each value is one local removal from the lowest structure that a search found, with ligands from within 5 Å. What stays behind was only relaxed, so a value is an upper bound, and can jump by several eV between members with the atom that was within reach and how well its hole heals. All the methods share those structures, so their agreement doesn't make such a jump a trend in etching. None has been checked against a measurement. RPBE and rev-vdW-DF2 are single points on the r²SCAN+rVV10 structures and lattice, and of those only rev-vdW-DF2 has dispersion. The cell keeps the untreated lattice, so a modified layer can be strained. Energies have no zero-point, thermal or spin–orbit terms, and none is a barrier."], "members": [{"member": "0.8 per nm², or 1/16 for each (1×1) cell of the unreconstructed face", "note": "Bonds cut: 8 Ag–Ag and 1 Ag–N.", "r²SCAN+rVV10": 3.88, "RPBE": 2.4, "rev-vdW-DF2": 3.35}, {"member": "3.0 per nm², or 1/4 for each (1×1) cell of the unreconstructed face", "note": "Bonds cut: 8 Ag–Ag and 1 Ag–N.", "r²SCAN+rVV10": 3.83, "RPBE": 2.32, "rev-vdW-DF2": 3.28}, {"member": "6.0 per nm², or 1/2 for each (1×1) cell of the unreconstructed face", "note": "Bonds cut: 8 Ag–Ag and 2 Ag–N.", "r²SCAN+rVV10": 3.82, "RPBE": 2.13, "rev-vdW-DF2": 3.19}, {"member": "9.0 per nm², or 3/4 for each (1×1) cell of the unreconstructed face", "note": "Bonds cut: 8 Ag–Ag and 2 Ag–N. Its own record lists a doubt.", "r²SCAN+rVV10": 3.68, "RPBE": 2.12, "rev-vdW-DF2": 3.1}, {"member": "12.0 per nm², or 1 for each (1×1) cell of the unreconstructed face", "note": "Bonds cut: 7 Ag–Ag and 2 Ag–N. Its own record lists a doubt.", "r²SCAN+rVV10": 3.55, "RPBE": 2.72, "rev-vdW-DF2": 3.16}, {"member": "18.1 per nm², or 3/2 for each (1×1) cell of the unreconstructed face", "note": "Bonds cut: 8 Ag–Ag and 2 Ag–N. Its own record lists a doubt.", "r²SCAN+rVV10": 3.62, "RPBE": 2.45, "rev-vdW-DF2": 3.12}], "agreement": {"margin": 0.03, "all methods": {"on_each_member's_sign": {"agree": 6, "disagree": 0}, "on_each_pair's_order": {"agree": 4, "disagree": 9, "too_close_to_tell": 2}}, "RPBE against r²SCAN+rVV10": {"on_each_member's_sign": {"agree": 6, "disagree": 0}, "on_each_pair's_order": {"agree": 4, "disagree": 9, "too_close_to_tell": 2}, "mean_difference": -1.37, "mean_absolute_difference_as_percent_of_the_mean_size": 36.8, "mean_absolute_difference_in_changes_between_members_as_percent_of_their_mean_size": 227.3}, "rev-vdW-DF2 against r²SCAN+rVV10": {"on_each_member's_sign": {"agree": 6, "disagree": 0}, "on_each_pair's_order": {"agree": 10, "disagree": 2, "too_close_to_tell": 3}, "mean_difference": -0.53, "mean_absolute_difference_as_percent_of_the_mean_size": 14.2, "mean_absolute_difference_in_changes_between_members_as_percent_of_their_mean_size": 60.3}}}]}